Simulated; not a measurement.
{"formula": "AcCuGa6", "space_group": "P4/mmm", "property": "plasma frequency and Fermi velocity", "method": {"name": "r²SCAN", "program": "The DFT code and BoltzTraP2 26.3.1", "known_error": "In our tests on 28 metals, its plasma frequencies missed the measured ones by 13% in the median and were mostly too high, most of all in the magnets Fe and FeSn, at 1.7 and 2.6 times the measured."}, "notes": ["BoltzTraP2 interpolated the bands from 2156 irreducible k-points. The sums over the Fermi surface are at 300 K, without spin–orbit coupling. The plasma frequency is Drude's, unscreened. All electrons are taken to have one mean free path λ, which isn't calculated. Correlations that make electrons heavier are left out."], "values": {"plasma_frequency_eV": 4.61, "rms_fermi_velocity_1e5_m_per_s": 8.53, "resistivity_times_mean_free_path_1e-16_ohm_m2": 21.2, "lowest_plasma_frequency_eV": 3.61, "highest_plasma_frequency_eV": 5.04, "resistivity_times_mean_free_path_along_best_axis_1e-16_ohm_m2": 18.3, "resistivity_times_mean_free_path_along_worst_axis_1e-16_ohm_m2": 30.7}, "structure": {"cell": {"a": 4.465, "c": 7.71}, "sites": [["Ac", "1a", 0, 0, 0], ["Cu", "1b", 0, 0, 0.5], ["Ga", "2h", 0.5, 0.5, 0.1616], ["Ga", "4i", 0, 0.5, 0.335]], "relaxed_in": "r²SCAN", "starting_structure": "a calculated one from the Alexandria database"}, "ground_state": {"method": "r²SCAN", "program": "dft", "energy_above_hull_meV_per_atom": 0, "magnetic_order": "none"}, "notes_on_the_results": {"notes": ["The plasma frequency is 5.04 eV in the ab plane and 3.61 along c, with a root mean square of 4.61. On their own k-mesh, these sums have 0.22 states per eV and atom at the Fermi level.", "The resistivity times λ is 18.3 × 10⁻¹⁶ Ω m² in the ab plane and 30.7 along c, with a harmonic mean of 21.2."]}, "run_times": {"this_property": ["r²SCAN single point with band energies, 2 runs (8 atoms, 294 k-points): 26 s (bands at 60 k-points) and 37 s (bands at 147 k-points) on 4 vCPUs (Intel Xeon).", "r²SCAN single point with band energies, 7 runs (8 atoms, 294 k-points): from 17 s (bands at 320 k-points) to 2.0 min (bands at 2,156 k-points) on 16 vCPUs (Intel Xeon), summing to 4.5 min.", "BoltzTraP2, band interpolation and Boltzmann transport, 5 runs (8 atoms, 4 bands): from 9 s (60 irreducible k-points) to 48 s (2,156 irreducible k-points) on 4 vCPUs (AMD EPYC), summing to 89 s.", "Together these used 82 vCPU-minutes."]}}